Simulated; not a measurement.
{"formula": "Ni6PdPt5", "space_group": "Immm", "property": "magnetic ground state among collinear orders", "method": {"name": "r²SCAN", "program": "dft", "known_error": "On metals of V to Ni other than oxides and halides in our tests, it told rightly whether a magnet has a net moment or is an antiferromagnet in 82 of 96, made strong magnets' net moments 14% too large on average, and gave moments to 13 of 22 that have no magnetic order. Its competing phases and elements may have used any of our builds. Put on one zero, their energies agreed within 0.13 meV per atom in nine of ten, but about one magnetic run in fifty ended in another state."}, "notes": ["The moments are spins alone, and a site's is that within a sphere whose radius is about 0.4 of its atom's shortest bond.", "A label such as Ni1 counts that element's sites, in the structure's order.", "The values with spin–orbit coupling rest on a further run, with no atom moved and the spins started along c. All the others leave it out.", "Moments that are too large can reverse the polarisation's sign, as they do in iron.", "In our tests r²SCAN made most magnetic metals' net moments too large, a few by over half. A weak moment can be several times too large, and even a large one may not be real."], "caution": "Some of these results are doubtful; see the notes after them.", "structure": {"cell": {"a": 3.832, "b": 7.137, "c": 11.479}, "sites": [["Ni", "4g", 0, 0.2501, 0], ["Ni", "8l", 0, 0.2498, 0.333], ["Pd", "2b", 0, 0.5, 0.5], ["Pt", "2c", 0.5, 0.5, 0], ["Pt", "4i", 0, 0, 0.1662], ["Pt", "4j", 0.5, 0, 0.333]], "relaxed_in": "r²SCAN", "starting_structure": "a calculated one from the Alexandria database"}, "values": {"magnetic_order": "ferromagnetic", "kind_of_order_is_decided_in_this_method": true, "net_moment_μB_per_formula_unit": 7.62, "magnetisation_T": 0.57, "site_moments_μB": {"Ni1": 0.97, "Ni2": 0.96, "Pd": 0.33, "Pt1": 0.41, "Pt2": 0.4, "Pt3": 0.4}, "spin_polarisation_at_fermi_level_percent": -65, "with_spin_orbit": {"sizes_of_spin_moments_μB": {"Ni": 0.93, "Pd": 0.32, "Pt": 0.38}, "net_spin_moment_μB_per_formula_unit": 7.3}, "without_it_on_the_same_k_points": {"sizes_of_spin_moments_μB": {"Ni": 0.96, "Pd": 0.33, "Pt": 0.4}, "net_spin_moment_μB_per_formula_unit": 7.55}, "list_of_orders": [{"order": "parallel spins", "energy_meV_per_magnetic_atom": 0}, {"order": "spins opposed in all of the Ni2–Ni2 pairs at 2.70 Å and all at 3.57 Å (no moment on Pt)", "energy_meV_per_magnetic_atom": 32}, {"order": "spins opposed in none of the Ni2–Ni2 pairs at 2.70 Å and all at 3.57 Å (no moment on Pt)", "energy_meV_per_magnetic_atom": 46}]}, "ground_state": {"method": "r²SCAN", "program": "dft", "energy_above_hull_meV_per_atom": 10}, "notes_on_the_results": {"notes": ["By their coarse meshes of k-points, the list's energies can be several meV off.", "The polarisation is averaged over about 0.1 eV, and is negative since it favours the minority spin.", "This is the lowest state found from 37 collinear starts. The list's distances and energies, per Ni, are from rougher runs with fewer k-points, on the structure relaxed from parallel spins. With the two compared states relaxed and with the full k-points, the best other state lies 29 meV per Ni higher. The list leaves out further states, from +46 up."]}}